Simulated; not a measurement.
{"formula": "ScTiCo2", "space_group": "P4/mmm", "property": "relaxed structure and formation energy", "method": {"name": "r²SCAN", "program": "dft", "known_error": "On magnetic metals in our tests, it missed measured formation enthalpies by 0.08 eV per atom and volumes by 2% on average. Its competing phases and elements may have used any of our builds. Put on one zero, their energies agreed within 0.13 meV per atom in nine of ten, but about one magnetic run in fifty ended in another state."}, "notes": ["A learned potential took the relaxation's first steps, and DFT finished it. No distortion of lower symmetry was looked for, except any that an order of spins or orbitals brings, so the crystal may be unstable against one.", "The hull is built from a list of measured and predicted phases of these elements, in the same method. Most of those were relaxed by a learned potential and then loosely by DFT, which in a few left the potential's cell as it was.", "In our tests the cohesive energies of 22 transition metals missed by 0.4 eV per atom on average, and a compound carries its elements' errors in proportion.", "The states at the Fermi level are averaged over about 0.1 eV.", "The formation energy is relative to hcp Sc (ferromagnetic in r²SCAN, unlike the real metal; the moments lower that metal by about 40 meV per Sc atom), ω-Ti (lower in r²SCAN than its usual form) and ferromagnetic fcc Co (lower in r²SCAN than its usual form).", "r²SCAN puts the magnetic metals Cr, Fe and Co too low in energy beside many of their compounds, so one that has been made can seem unstable, most of all where that element is among its competing phases. In our tests, the formation energies of CoSb, Co₂P, Zr₂Co, HfCo₂, FeGe, FeSi and Cr₃Si lay about 0.1 to 0.2 eV per atom above measured ones, but those of Pt's alloys with Cr or Fe (CrPt₃, FePt, FePt₃ and Fe₃Pt) lay about as far below.", "r²SCAN can give a metal moments that are too large, or that the real one lacks, and can choose the wrong order."], "values": {"formation_energy_eV_per_atom": -0.344, "energy_above_hull_meV_per_atom": 33, "cohesive_energy_eV_per_atom": 4.89, "band_gap_eV": 0.0, "states_at_fermi_level_per_eV_per_atom": 0.4, "unenhanced_sommerfeld_coefficient_mJ_per_K2_per_mol_of_atoms": 0.94, "density_g_per_cm3": 6.1, "volume_Å3_per_atom": 14.34, "magnetic_order": "ferrimagnetic", "kind_of_order_is_decided_in_this_method": true, "net_moment_μB_per_formula_unit": 1.07, "dimensions_of_bonding": 3, "is_polar": false, "nearest_neighbours_Å": {"Sc–Co": 2.65, "Ti–Co": 2.65}, "neighbours": {"Sc": "8 Co at 2.65 Å, 2 Sc at 3.05 Å and 4 Ti at 3.07 Å", "Ti": "8 Co at 2.65 Å, 2 Ti at 3.05 Å and 4 Sc at 3.07 Å", "Co": "4 Sc at 2.65 Å, 4 Ti at 2.65 Å and 6 Co (2 at 3.05 and 4 at 3.07 Å)"}, "lowest_mixture_of_other_formulas": [{"formula": "ScTi2Co3", "space_group": "P4/mmm", "share_of_atoms": 0.6, "formation_energy_eV_per_atom": -0.393, "structure_is_from": "OQMD"}, {"formula": "Sc3TiCo4", "space_group": "P4/mmm", "share_of_atoms": 0.4, "formation_energy_eV_per_atom": -0.333, "structure_is_from": "Alexandria"}], "energy_above_that_mixture_meV_per_atom": 25}, "structure": {"cell": {"a": 4.335, "c": 3.052}, "sites": [["Sc", "1a", 0, 0, 0], ["Ti", "1c", 0.5, 0.5, 0], ["Co", "2e", 0, 0.5, 0.5]], "relaxed_in": "r²SCAN", "before_relaxation": {"source": "a calculated one from the Alexandria database", "space_group": "P4/mmm", "cell": {"a": 4.337, "c": 3.02}, "sites": [["Sc", "1a", 0, 0, 0], ["Ti", "1c", 0.5, 0.5, 0], ["Co", "2e", 0, 0.5, 0.5]]}}, "notes_on_the_results": {"notes": ["The crystal lies 33 meV per atom above another structure of this formula, one from OQMD in space group P4/mmm too but with its atoms arranged differently. That structure has a formation energy of −0.377 eV per atom and 14.4 Å³ per atom, and is listed with 4 atoms in its primitive cell. On its own mesh of k-points, that structure's gap is zero in r²SCAN."]}, "run_times": {"relaxation_and_ground_state": ["The learned potential PET-OMat, first guess at the structure, which DFT may not use (4 atoms): 8 s on 4 vCPUs (AMD EPYC).", "r²SCAN single point (4 atoms, 160 k-points, spin-polarised): 15 s on 4 vCPUs (Intel Xeon).", "r²SCAN relaxation (4 atoms, 648 k-points, spin-polarised, 5 steps): 25 s on 4 vCPUs (Intel Xeon).", "r²SCAN relaxation, 3 runs (spin-polarised): from 7 s (8 atoms, 360 k-points, 6 steps) to 17 s (8 atoms, 768 k-points, 4 steps) on 16 vCPUs, summing to 38 s.", "r²SCAN single point, 12 runs: from 8 s (4 atoms, 800 k-points, spin-polarised, light settings) to 43 s (8 atoms, 768 k-points, spin-polarised) on 4 vCPUs (Intel Xeon), summing to 3.4 min.", "r²SCAN single point (8 atoms, 8×8×8 k-mesh, spin-polarised, light settings): 17 s on 16 vCPUs (Intel Xeon).", "r²SCAN single point with band energies (4 atoms, 3,630 k-points, bands at 333 k-points, spin-polarised): 16 s on 16 vCPUs (Intel Xeon).", "Together these used 36 vCPU-minutes."]}}